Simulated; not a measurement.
{"formula": "Ca4GaAl3", "space_group": "Pmm2", "property": "optical response and colour of a metal", "method": {"name": "r²SCAN", "program": "dft", "known_error": "In our tests on 21 metals, its reflectance near 633 nm missed the measured one by 4 percentage points in the median, but by 19 to 28 in copper, TiN and AuAl₂, and in an earlier test by 38 in VN."}, "notes": ["The spectrum is that of independent particles, without local fields or spin–orbit coupling. The free electrons' damping isn't calculated, but taken as 0.1 eV. The transitions between bands are smeared by 0.1 eV, and their lifetimes, which would smooth peaks and dips, are left out.", "A reflectance is a flat surface's at normal incidence, and the colour is that of its mirror reflection in daylight. They and ε are means over polarisations. The film is free-standing and has that mean ε, and the sunlight is AM1.5G. The sphere is far smaller than the wavelength, and a value for a range is a mean over photon energy.", "The lowest plasmon is taken as the first energy at which ε₁ rises through zero with an ε₂ under 2, or under 5 if that zero is sharp. The strongest peak of energy loss can lie far higher. Over 8 eV ε₁ often grazes zero, so the plasmon can be many eV wide, and another zero could have counted. Its energy hasn't been tested against measurement."], "structure": {"cell": {"a": 4.107, "b": 4.475, "c": 11.789}, "sites": [["Ca", "1a", 0, 0, 0], ["Ca", "1b", 0, 0.5, 0.3038], ["Ca", "1c", 0.5, 0, 0.5079], ["Ca", "1d", 0.5, 0.5, 0.7997], ["Ga", "1a", 0, 0, 0.7193], ["Al", "1b", 0, 0.5, 0.5917], ["Al", "1c", 0.5, 0, 0.2157], ["Al", "1d", 0.5, 0.5, 0.0886]], "relaxed_in": "r²SCAN", "starting_structure": "a calculated one from the Alexandria database"}, "values": {"unscreened_plasma_energy_of_free_electrons_eV": 4.14, "least_unscreened_plasma_energy_over_polarisations_eV": 2.3, "polarisation_of_plasmon_and_onset": "along a", "lowest_plasmon_eV": 11.9, "interband_onset_eV": null, "reflectance_percent": {"450 nm": 54, "550 nm": 56, "633 nm": 62, "650 nm": 63}, "permittivity_at_633_nm": {"ε1": -7.2, "ε2": 14}, "interband_ε2": {"0.5 eV": 12, "0.75 eV": 14, "1 eV": 21, "1.25 eV": 25, "1.5 eV": 29, "2 eV": 13, "3 eV": 7.1, "5 eV": 5.3}, "plasmonic_quality_−ε1/ε2_at_633_nm": 0.51, "colour_CIELAB": {"L*": 80, "a*": 2, "b*": 3, "C*": 4}, "sunlight_absorbed_by_an_opaque_piece_percent": 39, "daylight_through_a_10_nm_film_percent": 35, "width_of_hyperbolic_range_eV": 0.54, "absorption_of_a_small_sphere_in_water_um2_per_um3": {"400 to 700 nm": 29, "700 to 1350 nm": 4.3}, "mean_interband_ε2_from_800_to_2500_nm": 20}, "ground_state": {"method": "r²SCAN", "program": "dft", "energy_above_hull_meV_per_atom": 36, "magnetic_order": "none"}, "notes_on_the_results": {"notes": ["The free electrons' plasma energy is 4.14 eV (6.2 along a, 2.8 along b and 2.3 along c). The plasmon is given for light polarised along a, where the crystal conducts best. That polarisation's ε₁ first rises through zero at 4.30 eV, but with an ε₂ of 3.0 that is too damped to count as a plasmon. With such a loss a zero counts only if its width is under a fifth of its energy, and this one's width is 1.11 eV. The lowest zero that is sharp, or has little loss, is the plasmon at 11.90 eV.", "Up to 8 eV, the mean ε₂ of the transitions between bands has a local peak of 28 at 1.4 eV. For light polarised along a, the ε₂ of the transitions between bands is already over 1 at 0.3 eV, the lowest energy that is looked at, so no onset is given. A clear window, in which it stays under 1 just above the plasmon, is looked for only where the plasmon lies under 5 eV.", "At 633 nm, depending on the polarisation, it reflects 61% along a, 64% along b and 60% along c, a contrast of 4 points.", "The absorption of a small sphere of it in water has no strong, clear peak between 0.5 and 5 eV, but rises to 83 μm² per μm³ by 5 eV. The sphere's plasmon needs ε₁ near −3.5 and a small ε₂.", "From 0.59 eV to 1.13 eV the crystal is hyperbolic: ε₁ is negative for one polarisation and positive for another, and in both larger in size than ε₂. The loss matters least at 0.84 eV, where ε is −54 + 26i along a, 35 + 17i along b and 18 + 11i along c. Its lower end is set by the positive ε₁, and just beyond it ε is 9.6 + 9.8i along b. Its upper end is set by the positive ε₁, and just beyond it ε is 22 + 22i along c."]}, "run_times": {"this_property": ["r²SCAN single point with independent-particle optics (8 atoms, 288 k-points, 144-point k-mesh for the optics, 113 bands, k·p interpolation between the k-points): 87 s on 4 vCPUs (AMD EPYC)."]}}